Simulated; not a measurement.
{"formula": "SrCu3In3", "space_group": "Pmmn", "property": "orbital make-up of the electronic states", "method": {"name": "r²SCAN, with Löwdin's projections of the states", "program": "our DFT code", "known_error": "In our tests on 61 crystals, our DFT code and VASP agreed within 0.05 eV on a centre and 1 point on a share nine times in ten, but another choice of orbitals often changes a share by 10 to 60% of itself, and typically moves a centre by 0.1 eV, or by 0.3 for an early metal's d and 0.7 for a metal's p."}, "notes": ["Our DFT code projects the states on free atoms' orbitals, made orthogonal by Löwdin's method, and our own script averages over energy, so counts and shares are approximate.", "A shell's centre is the mean energy of the middle 80% of its filled states, over all its element's atoms, and its marks are the means around their 10% and 90% points. Its count includes its share of the bonds, so a formally empty shell has one too.", "Energies are from the Fermi level, and states are counted down to −12 eV, or −17 for In 5s and In 5p. A shell may have gaps between its marks, so its centre is a mean and needn't be a level. Weight in a distant band can pull a mark far out, and the centre too.", "Densities of states are of both spins, and are converged to about 5%, except beside narrow peaks and in dips. Those at the Fermi level are averaged over about 0.1 eV, so beside a steep edge they take in its tail.", "The rest of the states lies in shells that aren't named, such as most elements' outer s, or in no orbital, as between the atoms. Most metals' empty p shells aren't projected on, so their neighbours' counts and shares take in part of that weight.", "The empty d shell of Sr is projected on for the shares, and not for the counts.", "The d shell of Sr is wide enough to take in part of the neighbours' states, so its weight at the Fermi level can be too high.", "These states are calculated without spin–orbit coupling, which would split In 5p."], "values": {"filled_shells": {"Cu 3d": {"electrons_per_atom": 9.8, "centre_eV": -3.1, "lower_mark_eV": -3.8, "upper_mark_eV": -2.3}, "In 5s": {"electrons_per_atom": 1.3, "centre_eV": -5.54, "lower_mark_eV": -8.5, "upper_mark_eV": -1.4}, "In 5p": {"electrons_per_atom": 2.5, "centre_eV": -2.86, "lower_mark_eV": -6.8, "upper_mark_eV": -0.5}}, "states_at_the_fermi_level_per_eV_per_atom": 0.31, "mean_states_per_eV_per_atom_in_ranges_from_the_fermi_level": {"−1.5 to 0 eV": 0.42, "−0.3 to 0 eV": 0.35, "0 to 0.3 eV": 0.3, "0 to 1.5 eV": 0.3}, "shares_at_the_fermi_level_percent": {"In 5p": 49, "Sr 4d": 17, "Cu 3d": 11, "In 5s": 9, "the rest": 14}, "states_at_the_fermi_level_per_eV_per_atom_of_its_element": {"Sr 4d": 0.37, "Cu 3d": 0.077, "In 5s": 0.062, "In 5p": 0.36}}, "structure": {"origin_choice": 2, "cell": {"a": 4.355, "b": 7.563, "c": 8.647}, "sites": [["Sr", "2a", 0.25, 0.25, 0.2322], ["Cu", "2b", 0.25, 0.75, 0.4554], ["Cu", "4e", 0.25, 0.0275, 0.9285], ["In", "2b", 0.25, 0.75, 0.1278], ["In", "4e", 0.25, 0.0544, 0.622]], "relaxed_in": "r²SCAN", "starting_structure": "a calculated one from the Open Quantum Materials Database"}, "ground_state": {"method": "r²SCAN", "program": "our DFT code", "energy_above_hull_meV_per_atom": 71, "magnetic_order": "none"}, "notes_on_the_results": {"notes": ["Within 1.5 eV of the Fermi level the density of states, per eV and atom and averaged over about 0.1 eV, is highest (0.47) at −1.10 eV. Within 1.5 eV of the Fermi level it is lowest (0.22) at the upper end of that range."]}, "run_times": {"this_property": ["Our DFT code, r²SCAN single point with density of states, 2 runs (14 atoms, 160 k-points, 1,080-point k-mesh for the density of states): 75 s to 2.0 min each on 16 vCPUs (Intel Xeon).", "Of these, the runs added for the analysis of the shells (methods run: r²SCAN) used 32 vCPU-minutes.", "Of these, the runs added for the analysis of the Fermi level (methods run: r²SCAN) used 20 vCPU-minutes.", "A calculation may also rest on runs that weren't added for it."]}}